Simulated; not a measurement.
{"formula": "Bi3Se4", "space_group": "R-3m", "property": "Bader charges", "method": {"name": "r²SCAN+rVV10, with Bader's analysis of the density", "program": "our DFT code", "known_error": "In our tests on over 100 crystals, our DFT code's and VASP's mean charges of an element differed by 0.01 e in the median, and by about 0.3 e at most, in perchlorates, where our DFT code's match a calculation with all the electrons."}, "notes": ["Sites are numbered by element in the order of the structure's list, and are given only where an element's atoms differ by 0.05 e or more.", "A Bader charge is not an oxidation state: in a salt it's usually smaller, and in an alloy it also counts how the atoms share the space.", "Our own script averages the atoms' charges, and gives any maximum of the density on a bond between two like atoms of a non-metal or metalloid to those atoms.", "Electrons between the atoms, as in an electride, count as an atom's unless the density has a maximum there.", "The values leave out spin–orbit coupling."], "values": {"mean_charges_e": {"Bi": 0.99, "Se": -0.74}, "charges_of_unlike_sites_e": {"Se1": -0.64, "Se2": -0.84}, "mean_basin_volumes_Å3": {"Bi": 25.9, "Se": 31.4}}, "structure": {"cell": {"a": 4.324, "c": 37.704}, "sites": [["Bi", "3a", 0, 0, 0], ["Bi", "6c", 0, 0, 0.4281], ["Se", "6c", 0, 0, 0.1313], ["Se", "6c", 0, 0, 0.2905]], "relaxed_in": "r²SCAN+rVV10", "starting_structure": "a calculated one from the Materials Project"}, "ground_state": {"method": "r²SCAN+rVV10", "program": "our DFT code", "energy_above_hull_meV_per_atom": 76, "magnetic_order": "none"}, "run_times": {"this_property": ["Our DFT code, r²SCAN+rVV10 single point with Bader charges (7 atoms, 432 k-points): 24 s on 4 vCPUs (Intel Xeon)."]}}